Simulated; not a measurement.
{"material": "Sn(100) on Sr-ended SrSnO₃(010) (orthorhombic perovskite structure)", "family": "metal films on oxides and halides", "design": {"metal": "Sn(100)", "substrate": "SrSnO3(010):Sr"}, "interface": "Sn(100) on Sr-ended SrSnO₃(010) (orthorhombic perovskite structure)", "metal_structure": "β-tin", "model": "A clean film on a clean face, at 0 K. It is strained to a common cell with at least six of its atoms to a layer, and never to a smaller one or a multiple of that, even where the two lattices match, so it usually meets the face at many different sites. The work of adhesion is the work to part them, or twice the metal's surface energy if that is less. The contact angle follows from it by the Young–Dupré equation.", "method": "r²SCAN+rVV10 with PAW at 450 eV, in the DFT code. The learned potential PET-MAD searched for the face's reconstruction and the film's placing, and DFT relaxed the lowest that it found, with the ceramic's lower half held and the film's outer layers rigid. There is no dipole correction. Each material's crystal and surface energy, and an insulator's band edges, were calculated once beforehand, and aren't among this design's timed runs.", "check_against_measurements": {"summary": "The work of adhesion was compared with published wetting, mostly read at second hand (Harding 1970, Ogino 1973, Li 1992, Gladkikh 2015, and others). Nearly all is of liquid drops, whose works were divided by 0.78, the median ratio of the liquids' measured tensions to the calculated surface energies. On 46 pairs, changes were 0.73 J/m² off, against 0.84 for predicting none, but changes of substrate alone were no better than predicting none, and Fe, Co and Ni on silica came out about 1 J/m² too low. So the least change is supported only for a change of metal. A single contact angle, fitted to all pairs, does better, at 0.60. Pairs that reacted in the laboratory were left out, though some are allowed here, such as Ti on MgO. The angle was not scored, and the height and the barrier are unchecked. Three pairs that were found later, on Y₂O₃ and BaTiO₃, were missed by 0.4 to 0.6 J/m², and leave those figures nearly as they are. Only 16 of the listed crystals were compared, so the rest are unchecked, as are films of Sb, Bi and compounds.", "properties": {"work of adhesion": {"bar": "missed, with an error in a change of 0.73 J/m² where at most 0.45 was allowed, and 73% of signs right where 80% were needed", "least_change_taken_as_resolved": "0.8 J/m²"}}, "failed": {"a work of adhesion's change between two substrates": "an error in a change of 0.68 J/m², against a bar of 0.45 and 0.60 for predicting no change"}}, "warnings": ["This face's ending names its highest atoms, or an ionic crystal's highest cation, which needn't make up its whole outer plane.", "A barrier below about 1 eV may be no barrier at all, since r²SCAN's Fermi level stops near its own conduction edge, which lies up to 0.8 eV below HSE06's."], "caution": "Some of these results are doubtful; see the notes after them.", "work_of_adhesion_J_per_m2": 0.6, "work_to_part_J_per_m2": 0.6, "work_to_part_before_sides_relax_J_per_m2": 0.97, "work_to_part_by_PET_MAD_J_per_m2": 0.53, "given_back_as_sides_relax_J_per_m2": {"film": 0.21, "ceramic": 0.15}, "contact_angle_degrees": 89, "metal_surface_energy_J_per_m2": 0.59, "ceramic_surface_energy_mean_of_both_faces_J_per_m2": 1.5, "first_layer_above_highest_ceramic_atom_angstrom": 2.77, "first_layer_to_nearest_ceramic_atom": {"Sn–Sr": {"least_angstrom": 3.32, "mean_angstrom": 3.56, "film_atoms": 14, "film_atoms_near_the_least": 9, "near_means_within_angstrom": 0.35}, "Sn–O": {"least_angstrom": 2.15, "mean_angstrom": 3.22, "film_atoms": 14, "film_atoms_near_the_least": 4, "near_means_within_angstrom": 0.35}, "Sn–Sn": {"least_angstrom": 4.19, "mean_angstrom": 5.14, "film_atoms": 14, "film_atoms_near_the_least": 4, "near_means_within_angstrom": 0.35}}, "in_the_top_angstrom_of_a_cell_of_the_bare_face": "2 O and 2 Sr", "area_angstrom2": 130.3, "film_principal_strains": [0.0329, -0.0262], "angle_as_laid_between_film_shortest_in_plane_bond_and_face_shortest_repeat_degrees": 15.9, "k_mesh": [5, 1, 1], "electron_barrier_with_HSE06_edges_eV": 0.25, "ceramic_HSE06_gap_on_its_mesh_eV": 3.64, "barrier_range_over_the_middle_atoms_eV": 0.8, "barrier_definition": "The bulk's HSE06 conduction edge, lined up on the electrostatic potential at the slab's middle atoms, less the slab's r²SCAN+rVV10 Fermi level. The range is the span of those atoms' line-ups. That span is between single sites of a thin, relaxed slab, and isn't the mean's error. In 173 test designs the innermost atoms alone moved the mean by at most about 0.25 eV.", "bulk_HSE06_and_r2SCAN_edges_seconds_on_16_CPUs": 79, "crystals": ["SrSnO₃ is indexed in Pnma, with a = 5.713 Å, b = 8.066 Å, c = 5.703 Å, as DFT relaxed it. It started from the Crystallography Open Database's entry 9014162, which PET-MAD relaxed first."], "structure_relaxed_by_PET_MAD": {"cell_angstrom": [[0.0, 5.713, 0.0], [-22.813, 0.0, 0.0], [0.0, 0.0, 37.202]], "elements": ["Sr", "Sr", "Sr", "Sr", "Sr", "Sr", "Sr", "Sr", "O", "O", "O", "O", "O", "O", "O", "O", "O", "O", "O", "O", "O", "O", "O", "O", "Sn", "Sn", "Sn", "Sn", "Sn", "Sn", "Sn", "Sn", "O", "O", "O", "O", "O", "O", "O", "O", "Sr", "Sr", "Sr", "Sr", "Sr", "Sr", "Sr", "Sr", "O", "O", "O", "O", "O", "O", "O", "O", "O", "O", "O", "O", "O", "O", "O", "O", "Sn", "Sn", "Sn", "Sn", "Sn", "Sn", "Sn", "Sn", "O", "O", "O", "O", "O", "O", "O", "O", "Sr", "Sr", "Sr", "Sr", "Sr", "Sr", "Sr", "Sr", "O", "O", "O", "O", "O", "O", "O", "O", "O", "O", "O", "O", "O", "O", "O", "O", "Sn", "Sn", "Sn", "Sn", "Sn", "Sn", "Sn", "Sn", "O", "O", "O", "O", "O", "O", "O", "O", "Sr", "Sr", "Sr", "Sr", "Sr", "Sr", "Sr", "Sr", "O", "O", "O", "O", "O", "O", "O", "O", "O", "O", "O", "O", "O", "O", "O", "O", "Sn", "Sn", "Sn", "Sn", "Sn", "Sn", "Sn", "Sn", "O", "O", "O", "O", "O", "O", "O", "O", "Sn", "Sn", "Sn", "Sn", "Sn", "Sn", "Sn", "Sn", "Sn", "Sn", "Sn", "Sn", "Sn", "Sn", "Sn", "Sn", "Sn", "Sn", "Sn", "Sn", "Sn", "Sn", "Sn", "Sn", "Sn", "Sn", "Sn", "Sn", "Sn", "Sn", "Sn", "Sn", "Sn", "Sn", "Sn", "Sn", "Sn", "Sn", "Sn", "Sn", "Sn", "Sn", "Sn", "Sn", "Sn", "Sn", "Sn", "Sn", "Sn", "Sn", "Sn", "Sn", "Sn", "Sn", "Sn", "Sn"], "positions_angstrom": [[-14.413, 5.567, 19.79], [-8.502, 5.631, 19.757], [-2.657, 5.653, 19.714], [-19.837, 5.53, 19.672], [-17.332, 2.664, 19.816], [-11.6, 2.791, 19.764], [-5.76, 2.777, 19.751], [0.197, 2.71, 19.743], [-14.123, 2.852, 20.042], [-8.248, 2.938, 20.04], [-2.417, 2.966, 20.006], [-19.763, 2.969, 19.805], [-11.805, 0.098, 20.05], [-6.006, 0.081, 20.04], [-0.13, 0.022, 19.992], [-17.375, 0.116, 19.821], [-15.413, 1.14, 18.012], [-9.854, 1.3, 18.262], [-4.117, 1.327, 18.273], [-21.164, 1.203, 18.086], [-15.956, 4.014, 18.163], [-10.153, 4.174, 18.284], [-4.403, 4.165, 18.258], [-21.633, 4.044, 17.985], [-14.339, 2.838, 17.888], [-8.604, 2.875, 17.923], [-2.827, 2.885, 17.906], [-19.947, 2.853, 17.791], [-17.116, 5.702, 17.816], [-11.44, 5.739, 17.932], [-5.664, 5.734, 17.92], [-22.757, 5.705, 17.837], [-13.059, 4.476, 17.816], [-7.296, 4.469, 17.755], [-1.638, 4.536, 17.679], [-18.78, 4.526, 17.526], [-12.622, 1.684, 17.727], [-6.968, 1.614, 17.757], [-1.218, 1.62, 17.773], [-18.291, 1.667, 17.559], [-14.236, 0.137, 15.807], [-8.549, 0.139, 15.824], [-2.807, 0.152, 15.783], [-19.96, 0.146, 15.744], [-11.472, 3.009, 15.812], [-5.729, 2.997, 15.823], [-0.014, 2.988, 15.785], [-17.114, 3.002, 15.767], [-14.557, 2.836, 15.855], [-8.925, 2.801, 15.91], [-3.204, 2.775, 15.898], [-20.348, 2.742, 15.801], [-16.713, 5.595, 15.818], [-11.08, 5.632, 15.915], [-5.344, 5.66, 15.907], [-22.513, 5.692, 15.822], [-12.636, 1.604, 14.126], [-6.958, 1.598, 14.162], [-1.273, 1.593, 14.114], [-18.356, 1.585, 14.101], [-12.994, 4.452, 14.122], [-7.31, 4.454, 14.163], [-1.623, 4.456, 14.116], [-18.71, 4.443, 14.098], [-17.109, -0.013, 13.789], [-11.414, -0.005, 13.809], [-5.716, -0.004, 13.813], [-0.012, -0.004, 13.782], [-14.248, 2.852, 13.793], [-8.553, 2.851, 13.814], [-2.852, 2.852, 13.802], [-19.955, 2.844, 13.781], [-15.862, 4.086, 13.541], [-10.172, 4.082, 13.599], [-4.493, 4.075, 13.612], [-21.59, 4.088, 13.579], [-15.475, 1.227, 13.587], [-9.768, 1.211, 13.616], [-4.094, 1.226, 13.591], [-21.212, 1.236, 13.533], [-14.289, 5.56, 11.784], [-8.586, 5.56, 11.784], [-2.883, 5.56, 11.784], [-19.992, 5.56, 11.784], [-17.078, 2.703, 11.784], [-11.375, 2.703, 11.784], [-5.672, 2.703, 11.784], [-22.782, 2.703, 11.784], [-13.874, 2.931, 11.784], [-8.171, 2.931, 11.784], [-2.467, 2.931, 11.784], [-19.577, 2.931, 11.784], [-11.791, 0.074, 11.784], [-6.088, 0.074, 11.784], [-0.384, 0.074, 11.784], [-17.494, 0.074, 11.784], [-15.494, 1.237, 10.038], [-9.791, 1.237, 10.038], [-4.088, 1.237, 10.038], [-21.197, 1.237, 10.038], [-15.875, 4.093, 10.038], [-10.172, 4.093, 10.038], [-4.469, 4.093, 10.038], [-21.578, 4.093, 10.038], [-14.254, 2.852, 9.778], [-8.551, 2.852, 9.778], [-2.848, 2.852, 9.778], [-19.957, 2.852, 9.778], [-17.115, 5.71, 9.778], [-11.411, 5.71, 9.778], [-5.708, 5.71, 9.778], [-0.005, 5.71, 9.778], [-13.02, 4.468, 9.465], [-7.317, 4.468, 9.465], [-1.613, 4.468, 9.465], [-18.723, 4.468, 9.465], [-12.646, 1.611, 9.466], [-6.943, 1.611, 9.466], [-1.24, 1.611, 9.466], [-18.35, 1.611, 9.466], [-14.216, 0.133, 7.699], [-8.513, 0.133, 7.699], [-2.81, 0.133, 7.699], [-19.92, 0.133, 7.699], [-11.449, 2.99, 7.7], [-5.745, 2.99, 7.7], [-0.042, 2.99, 7.7], [-17.152, 2.99, 7.7], [-14.619, 2.801, 7.757], [-8.916, 2.801, 7.757], [-3.213, 2.801, 7.757], [-20.322, 2.801, 7.757], [-16.749, 5.659, 7.757], [-11.046, 5.659, 7.757], [-5.343, 5.659, 7.757], [-22.452, 5.659, 7.757], [-12.706, 1.556, 5.961], [-7.003, 1.556, 5.961], [-1.3, 1.556, 5.961], [-18.409, 1.556, 5.961], [-12.959, 4.413, 5.962], [-7.255, 4.413, 5.962], [-1.552, 4.413, 5.962], [-18.662, 4.413, 5.962], [-17.059, 0.02, 5.772], [-11.356, 0.02, 5.772], [-5.652, 0.02, 5.772], [-22.762, 0.02, 5.772], [-14.309, 2.876, 5.772], [-8.606, 2.876, 5.772], [-2.902, 2.876, 5.772], [-20.012, 2.876, 5.772], [-15.909, 4.08, 5.502], [-10.206, 4.08, 5.502], [-4.503, 4.08, 5.502], [-21.612, 4.08, 5.502], [-15.458, 1.223, 5.5], [-9.755, 1.223, 5.5], [-4.052, 1.223, 5.5], [-21.161, 1.223, 5.5], [-2.678, 2.871, 22.141], [-5.657, 2.857, 23.147], [-8.602, 2.861, 22.195], [-12.003, 2.867, 23.182], [-14.761, 2.829, 22.203], [-18.979, 2.94, 23.427], [-22.292, 2.824, 23.179], [-2.527, 0.011, 23.065], [-5.626, 0.003, 22.197], [-8.703, 0.003, 23.129], [-11.56, 0.014, 22.204], [-16.01, 0.004, 22.858], [-18.969, 0.087, 22.906], [-22.452, -0.036, 22.164], [-0.027, 0.038, 25.841], [-3.438, 0.037, 25.825], [-6.559, 0.035, 25.851], [-9.941, 0.036, 25.833], [-13.078, 0.035, 25.849], [-16.271, 0.047, 25.77], [-19.664, 0.057, 25.782], [-1.117, 2.895, 25.71], [-4.267, 2.892, 25.819], [-7.575, 2.891, 25.813], [-10.695, 2.892, 25.851], [-14.091, 2.89, 25.758], [-17.195, 2.902, 25.864], [-20.722, 2.911, 25.89], [-1.772, 2.894, 28.768], [-5.031, 2.894, 28.768], [-8.29, 2.894, 28.768], [-11.549, 2.894, 28.768], [-14.808, 2.894, 28.768], [-18.067, 2.894, 28.768], [-21.326, 2.894, 28.768], [-2.587, 0.037, 28.768], [-5.846, 0.037, 28.768], [-9.105, 0.037, 28.768], [-12.364, 0.037, 28.768], [-15.623, 0.037, 28.768], [-18.882, 0.037, 28.768], [-22.141, 0.037, 28.768], [-0.143, 0.037, 31.702], [-3.402, 0.037, 31.702], [-6.661, 0.037, 31.702], [-9.92, 0.037, 31.702], [-13.179, 0.037, 31.702], [-16.438, 0.037, 31.702], [-19.697, 0.037, 31.702], [-0.958, 2.894, 31.702], [-4.217, 2.894, 31.702], [-7.476, 2.894, 31.702], [-10.735, 2.894, 31.702], [-13.994, 2.894, 31.702], [-17.252, 2.894, 31.702], [-20.512, 2.894, 31.702]]}, "structure_relaxed_by_DFT": {"cell_angstrom": [[0.0, 5.713, 0.0], [-22.813, 0.0, 0.0], [0.0, 0.0, 37.202]], "elements": ["Sr", "Sr", "Sr", "Sr", "Sr", "Sr", "Sr", "Sr", "O", "O", "O", "O", "O", "O", "O", "O", "O", "O", "O", "O", "O", "O", "O", "O", "Sn", "Sn", "Sn", "Sn", "Sn", "Sn", "Sn", "Sn", "O", "O", "O", "O", "O", "O", "O", "O", "Sr", "Sr", "Sr", "Sr", "Sr", "Sr", "Sr", "Sr", "O", "O", "O", "O", "O", "O", "O", "O", "O", "O", "O", "O", "O", "O", "O", "O", "Sn", "Sn", "Sn", "Sn", "Sn", "Sn", "Sn", "Sn", "O", "O", "O", "O", "O", "O", "O", "O", "Sr", "Sr", "Sr", "Sr", "Sr", "Sr", "Sr", "Sr", "O", "O", "O", "O", "O", "O", "O", "O", "O", "O", "O", "O", "O", "O", "O", "O", "Sn", "Sn", "Sn", "Sn", "Sn", "Sn", "Sn", "Sn", "O", "O", "O", "O", "O", "O", "O", "O", "Sr", "Sr", "Sr", "Sr", "Sr", "Sr", "Sr", "Sr", "O", "O", "O", "O", "O", "O", "O", "O", "O", "O", "O", "O", "O", "O", "O", "O", "Sn", "Sn", "Sn", "Sn", "Sn", "Sn", "Sn", "Sn", "O", "O", "O", "O", "O", "O", "O", "O", "Sn", "Sn", "Sn", "Sn", "Sn", "Sn", "Sn", "Sn", "Sn", "Sn", "Sn", "Sn", "Sn", "Sn", "Sn", "Sn", "Sn", "Sn", "Sn", "Sn", "Sn", "Sn", "Sn", "Sn", "Sn", "Sn", "Sn", "Sn", "Sn", "Sn", "Sn", "Sn", "Sn", "Sn", "Sn", "Sn", "Sn", "Sn", "Sn", "Sn", "Sn", "Sn", "Sn", "Sn", "Sn", "Sn", "Sn", "Sn", "Sn", "Sn", "Sn", "Sn", "Sn", "Sn", "Sn", "Sn"], "positions_angstrom": [[-14.43, 5.484, 19.792], [-8.513, 5.604, 19.719], [-2.604, 5.64, 19.648], [-19.864, 5.525, 19.732], [-17.194, 2.655, 19.813], [-11.64, 2.774, 19.668], [-5.762, 2.76, 19.702], [0.215, 2.638, 19.775], [-14.085, 2.905, 19.828], [-8.25, 2.923, 19.962], [-2.393, 2.935, 19.924], [-19.716, 2.936, 19.814], [-11.818, 0.071, 19.947], [-6.015, 0.069, 19.962], [-0.16, 0.061, 19.829], [-17.343, 0.084, 19.814], [-15.397, 1.098, 17.97], [-9.829, 1.261, 18.174], [-4.101, 1.309, 18.204], [-21.103, 1.167, 18.016], [-15.982, 3.99, 18.039], [-10.157, 4.152, 18.197], [-4.407, 4.136, 18.187], [-21.638, 3.984, 17.97], [-14.323, 2.82, 17.832], [-8.597, 2.862, 17.888], [-2.808, 2.874, 17.849], [-19.925, 2.846, 17.805], [-17.118, 5.696, 17.81], [-11.443, 5.726, 17.858], [-5.657, 5.723, 17.886], [-22.743, 5.684, 17.821], [-13.027, 4.465, 17.623], [-7.29, 4.46, 17.682], [-1.638, 4.511, 17.559], [-18.793, 4.537, 17.528], [-12.602, 1.657, 17.574], [-6.956, 1.607, 17.674], [-1.229, 1.607, 17.614], [-18.264, 1.674, 17.544], [-14.254, 0.127, 15.797], [-8.525, 0.141, 15.823], [-2.794, 0.16, 15.778], [-19.934, 0.158, 15.762], [-11.46, 3.017, 15.785], [-5.736, 3.0, 15.817], [0.013, 2.981, 15.796], [-17.128, 3.011, 15.77], [-14.597, 2.803, 15.806], [-8.917, 2.799, 15.866], [-3.242, 2.771, 15.843], [-20.308, 2.761, 15.786], [-16.746, 5.613, 15.789], [-11.018, 5.625, 15.846], [-5.333, 5.652, 15.867], [-22.464, 5.659, 15.799], [-12.632, 1.607, 14.088], [-6.949, 1.603, 14.128], [-1.262, 1.597, 14.094], [-18.346, 1.604, 14.061], [-12.992, 4.453, 14.092], [-7.305, 4.459, 14.129], [-1.621, 4.463, 14.087], [-18.718, 4.462, 14.058], [-17.11, -0.006, 13.784], [-11.405, -0.003, 13.803], [-5.706, -0.002, 13.807], [-0.003, -0.006, 13.785], [-14.251, 2.85, 13.787], [-8.551, 2.854, 13.808], [-2.85, 2.855, 13.802], [-19.953, 2.852, 13.782], [-15.854, 4.1, 13.511], [-10.158, 4.093, 13.544], [-4.482, 4.086, 13.563], [-21.582, 4.093, 13.533], [-15.484, 1.235, 13.534], [-9.772, 1.227, 13.565], [-4.096, 1.236, 13.545], [-21.214, 1.246, 13.512], [-14.289, 5.56, 11.784], [-8.586, 5.56, 11.784], [-2.883, 5.56, 11.784], [-19.992, 5.56, 11.784], [-17.078, 2.703, 11.784], [-11.375, 2.703, 11.784], [-5.672, 2.703, 11.784], [-22.782, 2.703, 11.784], [-13.874, 2.931, 11.784], [-8.171, 2.931, 11.784], [-2.467, 2.931, 11.784], [-19.577, 2.931, 11.784], [-11.791, 0.074, 11.784], [-6.088, 0.074, 11.784], [-0.384, 0.074, 11.784], [-17.494, 0.074, 11.784], [-15.494, 1.237, 10.038], [-9.791, 1.237, 10.038], [-4.088, 1.237, 10.038], [-21.197, 1.237, 10.038], [-15.875, 4.093, 10.038], [-10.172, 4.093, 10.038], [-4.469, 4.093, 10.038], [-21.578, 4.093, 10.038], [-14.254, 2.852, 9.778], [-8.551, 2.852, 9.778], [-2.848, 2.852, 9.778], [-19.957, 2.852, 9.778], [-17.115, 5.71, 9.778], [-11.411, 5.71, 9.778], [-5.708, 5.71, 9.778], [-0.005, 5.71, 9.778], [-13.02, 4.468, 9.465], [-7.317, 4.468, 9.465], [-1.613, 4.468, 9.465], [-18.723, 4.468, 9.465], [-12.646, 1.611, 9.466], [-6.943, 1.611, 9.466], [-1.24, 1.611, 9.466], [-18.35, 1.611, 9.466], [-14.216, 0.133, 7.699], [-8.513, 0.133, 7.699], [-2.81, 0.133, 7.699], [-19.92, 0.133, 7.699], [-11.449, 2.99, 7.7], [-5.745, 2.99, 7.7], [-0.042, 2.99, 7.7], [-17.152, 2.99, 7.7], [-14.619, 2.801, 7.757], [-8.916, 2.801, 7.757], [-3.213, 2.801, 7.757], [-20.322, 2.801, 7.757], [-16.749, 5.659, 7.757], [-11.046, 5.659, 7.757], [-5.343, 5.659, 7.757], [-22.452, 5.659, 7.757], [-12.706, 1.556, 5.961], [-7.003, 1.556, 5.961], [-1.3, 1.556, 5.961], [-18.409, 1.556, 5.961], [-12.959, 4.413, 5.962], [-7.255, 4.413, 5.962], [-1.552, 4.413, 5.962], [-18.662, 4.413, 5.962], [-17.059, 0.02, 5.772], [-11.356, 0.02, 5.772], [-5.652, 0.02, 5.772], [-22.762, 0.02, 5.772], [-14.309, 2.876, 5.772], [-8.606, 2.876, 5.772], [-2.902, 2.876, 5.772], [-20.012, 2.876, 5.772], [-15.909, 4.08, 5.502], [-10.206, 4.08, 5.502], [-4.503, 4.08, 5.502], [-21.612, 4.08, 5.502], [-15.458, 1.223, 5.5], [-9.755, 1.223, 5.5], [-4.052, 1.223, 5.5], [-21.161, 1.223, 5.5], [-2.766, 2.861, 22.038], [-5.634, 2.834, 23.076], [-8.578, 2.836, 22.186], [-11.91, 2.861, 22.992], [-14.831, 2.859, 22.823], [-19.087, 2.877, 23.047], [-22.204, 2.852, 23.228], [-2.33, 0.0, 22.955], [-5.535, -0.02, 22.128], [-8.66, -0.022, 23.087], [-11.518, 0.007, 22.104], [-15.582, 0.01, 23.079], [-18.518, 0.022, 22.882], [-22.169, -0.01, 22.58], [0.049, 0.004, 25.633], [-3.352, 0.004, 25.655], [-6.523, -0.001, 25.631], [-9.918, 0.002, 25.729], [-13.033, 0.002, 25.627], [-16.437, 0.004, 25.817], [-19.576, 0.011, 25.655], [-1.048, 2.861, 25.688], [-4.27, 2.86, 25.695], [-7.626, 2.856, 25.633], [-10.787, 2.858, 25.675], [-14.058, 2.858, 25.725], [-17.303, 2.862, 25.573], [-20.557, 2.867, 25.792], [-1.756, 2.856, 28.628], [-5.015, 2.856, 28.628], [-8.274, 2.856, 28.628], [-11.533, 2.856, 28.628], [-14.792, 2.856, 28.628], [-18.051, 2.856, 28.628], [-21.31, 2.856, 28.628], [-2.571, -0.0, 28.628], [-5.83, -0.0, 28.628], [-9.089, -0.0, 28.628], [-12.348, -0.0, 28.628], [-15.607, -0.0, 28.628], [-18.866, -0.0, 28.628], [-22.125, -0.0, 28.628], [-0.127, -0.0, 31.562], [-3.386, -0.0, 31.562], [-6.645, -0.0, 31.562], [-9.904, -0.0, 31.562], [-13.163, -0.0, 31.562], [-16.422, -0.0, 31.562], [-19.681, -0.0, 31.562], [-0.942, 2.857, 31.562], [-4.201, 2.857, 31.562], [-7.46, 2.857, 31.562], [-10.718, 2.857, 31.562], [-13.978, 2.857, 31.562], [-17.236, 2.857, 31.562], [-20.495, 2.857, 31.562]]}, "notes_on_the_results": {"warnings": ["The first layer's atoms have moved sideways against one another by 0.6 Å in rms, so that layer has turned or rearranged under the rest of the film, and the results are for that structure. In PET-MAD this placing takes 0.53 J/m² to part, against a median of 0.49 for all 16."]}, "run_times": ["search of a film's placings with PET-MAD (216 atoms): 161 s on 16 vCPUs (AMD EPYC).", "r²SCAN+rVV10 relaxation of a slab (216 atoms): 890 s on 60 vCPUs (Intel Xeon).", "r²SCAN+rVV10 relaxation of a slab, 4 runs (56 to 160 atoms): 84 to 1,278 s each on 16 vCPUs (AMD EPYC, Intel Xeon).", "r²SCAN+rVV10 levels of a slab (216 atoms): 78 s on 60 vCPUs (AMD EPYC)."]}